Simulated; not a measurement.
{"formula": "Sr3Ir4Al4", "space_group": "I-43m", "property": "optical response and colour of a metal", "method": {"name": "r²SCAN", "program": "dft", "known_error": "In our tests on 21 metals, its reflectance near 633 nm missed the measured one by 4 percentage points in the median, but by 19 to 28 in copper, TiN and AuAl₂, and in an earlier test by 38 in VN."}, "notes": ["The spectrum is that of independent particles, without local fields or spin–orbit coupling. The free electrons' damping isn't calculated, but taken as 0.1 eV. The transitions between bands are smeared by 0.1 eV, and their lifetimes, which would smooth peaks and dips, are left out.", "A reflectance is a flat surface's at normal incidence, and the colour is that of its mirror reflection in daylight. They and ε are means over polarisations. The film is free-standing and has that mean ε, and the sunlight is AM1.5G. The sphere is far smaller than the wavelength, and a value for a range is a mean over photon energy. The dip is the lowest clear local minimum from 390 to 750 nm, and its place is only rough.", "The lowest plasmon is taken as the first energy at which ε₁ rises through zero with an ε₂ under 2, or under 5 if that zero is sharp. The strongest peak of energy loss can lie far higher."], "values": {"unscreened_plasma_energy_of_free_electrons_eV": 2.64, "lowest_plasmon_eV": 2.94, "interband_onset_eV": null, "width_of_clear_window_above_plasmon_eV": 0.0, "reflectance_percent": {"450 nm": 45, "550 nm": 37, "633 nm": 53, "650 nm": 55}, "permittivity_at_633_nm": {"ε1": -4.3, "ε2": 8.5}, "dip_in_reflectance": {"wavelength_nm": 400, "reflectance_percent": 21}, "interband_ε2": {"0.5 eV": 68, "0.75 eV": 58, "1 eV": 33, "1.25 eV": 22, "1.5 eV": 16, "2 eV": 7.7, "3 eV": 4.0, "5 eV": 6.6}, "plasmonic_quality_−ε1/ε2_at_633_nm": 0.5, "colour_CIELAB": {"L*": 71, "a*": 3, "b*": -3, "C*": 4}, "sunlight_absorbed_by_an_opaque_piece_percent": 43, "daylight_through_a_10_nm_film_percent": 43, "absorption_of_a_small_sphere_in_water_um2_per_um3": {"400 to 700 nm": 30, "700 to 1350 nm": 7.1}, "mean_interband_ε2_from_800_to_2500_nm": 37}, "structure": {"cell": {"a": 7.755}, "sites": [["Sr", "6b", 0, 0.5, 0.5], ["Ir", "8c", 0.1314, 0.1314, 0.1314], ["Al", "8c", 0.3131, 0.3131, 0.3131]], "relaxed_in": "r²SCAN", "starting_structure": "a guess, made by putting other elements into another crystal's structure, and relaxing or resizing it with learned potentials"}, "ground_state": {"method": "r²SCAN", "program": "dft", "energy_above_hull_meV_per_atom": 79, "magnetic_order": "none"}, "notes_on_the_results": {"notes": ["The mean ε₁ first rises through zero at 2.13 eV, but with an ε₂ of 7.1 that is too damped to count as a plasmon. The lowest zero that is sharp, or has little loss, is the plasmon at 2.94 eV.", "Up to 8 eV, the mean ε₂ of the transitions between bands has local peaks of 14 at 2.4 eV, 8.6 at 3.4 eV, 8.6 at 4.7 eV and 6.7 at 6.5 eV. It is already over 1 at 0.3 eV, the lowest energy that is looked at, so no onset is given. It is over 1 at the plasmon, so no clear window, in which it would stay under 1, opens there.", "Between 0.5 and 5 eV, a small sphere of it in water absorbs with its most prominent peak at 2.82 eV, where its cross-section for each volume is 52 μm² per μm³ and ε is −1.6 + 5.1i. By 5 eV that cross-section has risen further, to 65. The sphere's plasmon needs ε₁ near −3.5 and a small ε₂."]}, "run_times": {"this_property": ["r²SCAN single point with independent-particle optics (11 atoms, 7×7×7 k-mesh, 159 bands, k·p interpolation between the k-points): 90 s on 4 vCPUs (AMD EPYC)."]}}